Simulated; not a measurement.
{"formula": "AgHgSbSe2", "space_group": "P2_1/m", "property": "phonon spectrum", "method": {"name": "harmonic phonons by finite displacements in r²SCAN+rVV10", "program": "Our DFT code for the forces and phonopy 4.13 for the interpolation, with our own scripts for the force constants and sums", "known_error": "In our tests of r²SCAN, 11 of 136 crystals with a measured structure had an imaginary mode, and in 7 crystals whose lowest mode was at 20i to 73i cm⁻¹, VASP's lay within 9 cm⁻¹ of it."}, "notes": ["The force constants are from frozen waves at 8 distinct wavevectors, on a superlattice that is at least 11 Å across.", "The LO–TO splitting is from Born charges and ε∞ found by perturbation theory in our DFT code with r²SCAN.", "The optical frequencies at Γ are without the shift of the longitudinal modes.", "The zone's boundary is listed only where a wave doubles the cell.", "The dispersion's lines are in the reciprocal axes of the conventional cell, and run from Γ up to the wave that doubles the primitive cell. A point with * is interpolated, which is least sure for the lowest branches, and can make a real mode imaginary. At ζ = 0 the longitudinal modes have their shift for that direction.", "A negative frequency is an imaginary one.", "Wavevectors q are in the reciprocal axes of the conventional cell.", "The values leave out spin–orbit coupling.", "The remaining notes are on the crystal's structure and ground state.", "r²SCAN+rVV10 puts Cu's and Ag's filled d levels too high, so such a compound's gap is typically 0.6 to 1.1 eV too narrow, and can close."], "caution": "Some of these results are doubtful; see the notes after them.", "structure": {"cell": {"a": 5.651, "b": 5.695, "c": 8.904, "beta": 97.4}, "sites": [["Ag", "2e", 0.074, 0.25, 0.1286], ["Hg", "2e", 0.5443, 0.25, 0.0712], ["Sb", "2e", 0.2049, 0.25, 0.6331], ["Se", "2e", 0.8761, 0.25, 0.3958], ["Se", "2e", 0.9081, 0.25, 0.8275]], "relaxed_in": "r²SCAN+rVV10", "starting_structure": "a calculated one from the Alexandria database"}, "values": {"has_imaginary_modes": true, "most_imaginary_frequency_cm-1": -68, "most_imaginary_at": "Γ", "highest_frequency_cm-1": 221, "optical_frequencies_at_gamma_cm-1": [-68, -28, 8, 9, 24, 34, 34, 38, 41, 45, 48, 51, 58, 71, 96, 100, 113, 114, 123, 126, 132, 132, 143, 184, 191, 213, 218], "highest_longitudinal_frequency_at_gamma_cm-1": 220, "frequencies_at_zone_boundary_cm-1": {"q = (1/2, 0, 0)": [-66, -31, -16, -6, 9, 10, 17, 31, 35, 42, 42, 49, 50, 58, 62, 63, 71, 91, 96, 113, 116, 121, 123, 126, 127, 143, 183, 191, 216, 219], "q = (0, 0, 1/2)": [-62, -30, 6, 8, 11, 14, 23, 33, 37, 39, 41, 42, 45, 49, 58, 59, 73, 74, 81, 96, 124, 125, 127, 139, 139, 141, 191, 198, 214, 220], "q = (1/2, 0, 1/2)": [-61, -30, -9, 3, 11, 20, 36, 36, 41, 41, 43, 50, 52, 55, 58, 58, 73, 85, 87, 98, 108, 110, 126, 139, 139, 141, 187, 189, 215, 221], "q = (1/2, 1/2, 1/2)": [-19, -19, 22, 22, 39, 39, 44, 44, 48, 48, 62, 62, 63, 63, 67, 67, 102, 102, 115, 115, 121, 121, 142, 142, 158, 158, 186, 186, 219, 219], "q = (1/2, 1/2, 0)": [-17, -17, 18, 18, 40, 40, 46, 46, 51, 51, 63, 63, 67, 67, 70, 70, 97, 97, 119, 119, 129, 129, 131, 131, 157, 157, 186, 186, 219, 219], "q = (0, 1/2, 1/2)": [-13, -13, 17, 17, 24, 24, 39, 39, 46, 46, 52, 52, 63, 63, 67, 67, 104, 104, 121, 121, 126, 126, 142, 142, 157, 157, 189, 189, 218, 218], "q = (0, 1/2, 0)": [18, 18, 20, 20, 22, 22, 41, 41, 47, 47, 53, 53, 70, 70, 71, 71, 106, 106, 121, 121, 128, 128, 135, 135, 157, 157, 188, 188, 218, 218]}, "dispersion_cm-1": {"(ζ, 0, 0)": {"ζ = 0": [-68, -28, 0, 0, 0, 9, 9, 24, 34, 35, 38, 41, 46, 51, 51, 58, 71, 96, 100, 113, 114, 126, 126, 132, 133, 143, 184, 191, 216, 218], "ζ = 1/4*": [-67, -29, -11, -3, 9, 9, 19, 32, 33, 36, 42, 45, 47, 52, 56, 58, 71, 95, 99, 113, 115, 125, 125, 128, 130, 143, 183, 191, 216, 219], "ζ = 1/2": [-66, -31, -16, -6, 9, 10, 17, 31, 35, 42, 42, 49, 50, 58, 62, 63, 71, 91, 96, 113, 116, 121, 123, 126, 127, 143, 183, 191, 216, 219]}, "(0, ζ, 0)": {"ζ = 0": [-28, 0, 0, 0, 8, 8, 24, 34, 35, 38, 41, 45, 48, 51, 58, 71, 96, 100, 113, 114, 121, 123, 126, 132, 132, 143, 184, 191, 213, 218], "ζ = 1/4*": [-13, 8, 14, 15, 22, 31, 36, 37, 42, 44, 50, 52, 58, 58, 80, 82, 96, 102, 109, 112, 127, 127, 132, 133, 142, 151, 185, 190, 215, 218], "ζ = 1/2": [18, 18, 20, 20, 22, 22, 41, 41, 47, 47, 53, 53, 70, 70, 71, 71, 106, 106, 121, 121, 128, 128, 135, 135, 157, 157, 188, 188, 218, 218]}, "(0, 0, ζ)": {"ζ = 0": [-68, -28, 0, 0, 0, 9, 11, 24, 34, 35, 38, 41, 45, 48, 51, 58, 71, 96, 100, 113, 114, 126, 126, 132, 132, 143, 191, 197, 217, 218], "ζ = 1/4*": [-65, -29, 4, 7, 10, 11, 22, 26, 34, 35, 41, 43, 44, 50, 52, 58, 71, 87, 92, 102, 123, 124, 126, 135, 137, 142, 191, 197, 215, 219], "ζ = 1/2": [-62, -30, 6, 8, 11, 14, 23, 33, 37, 39, 41, 42, 45, 49, 58, 59, 73, 74, 81, 96, 124, 125, 127, 139, 139, 141, 191, 198, 214, 220]}}, "density_of_states": {"bin_width_cm-1": 20, "percent_of_modes": [8, 12, 19, 10, 5, 9, 12, 6, 0, 7, 6, 1], "percent_imaginary": 4.9}, "mean_frequency_cm-1": null, "zero_point_energy_meV_per_atom": null, "vibrational_entropy_J_per_K_mol_atoms": null, "isochoric_heat_capacity_J_per_K_mol_atoms": null}, "ground_state": {"method": "r²SCAN+rVV10", "program": "our DFT code", "energy_above_hull_meV_per_atom": 128, "magnetic_order": "none"}, "notes_on_the_results": {"notes": ["There are imaginary modes at 7 of the 8 wavevectors that were calculated. The lowest calculated mode is 68i cm⁻¹ at Γ. It has 59% of its kinetic energy on Se and 37% on Sb, and moves the atoms mostly along b. Se moves furthest. So the crystal would distort at 0 K, unless zero-point motion prevents it. Heat can make such a structure stable, which harmonic phonons can't show.", "The sums over the modes don't count as values, since they need every mode to be real. With every imaginary mode, which is 4.9% of all, taken as a real one of the same size, the sums over the zone give a mean frequency of 89 cm⁻¹, a zero-point energy of 16.5 meV per atom, and at 298 K an entropy of 53.9 and a heat capacity of 24.4 J/(K·mol of atoms). The lowest gap in the spectrum runs from 159 to 183 cm⁻¹.", "The remaining notes are on the crystal's structure and ground state.", "Started from a learned potential's guess instead, DFT relaxes the crystal into another form, with space group P2_1/m and 24.63 Å³ per atom, which is 86 meV per atom lower, and which the energy above the hull doesn't count."]}, "run_times": {"this_property": ["Our DFT code, r²SCAN+rVV10 single point, 83 runs: from 19 s (10 atoms, 192 k-points) to 99 s (20 atoms, 96 k-points) on 16 vCPUs, summing to 79 min.", "Our DFT code, r²SCAN DFPT permittivity and Born charges with their ground state (10 atoms, 140 k-points, further k-points of its own for the field's response): 13 min on 4 vCPUs (Intel Xeon Platinum 8124M).", "phonopy, phonon spectrum and thermal properties from given force constants (10 atoms): 2 s on 4 vCPUs (Intel Xeon).", "phonopy, phonon density of states from given force constants (10 atoms): 2 s on 4 vCPUs (Intel Xeon).", "phonopy, phonon dispersion from given force constants (10 atoms): 1 s on 4 vCPUs (Intel Xeon).", "Together these used 22 vCPU-hours."]}}